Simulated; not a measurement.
{"formula": "TiAu3Zn", "space_group": "C2/m", "property": "relaxed structure and formation energy", "method": {"name": "r²SCAN", "program": "our DFT code", "known_error": "On alloys and other crystals with few anions or none in our tests, it missed measured formation enthalpies by 0.05 eV per atom and volumes by 1.5% on average. Its competing phases and elements may have used any of our builds. Put on one zero, their energies agreed within 0.13 meV per atom in nine of ten, but about one magnetic run in fifty ended in another state."}, "notes": ["A learned potential took the relaxation's first steps, and DFT finished it. No distortion of lower symmetry was looked for, except any that an order of spins or orbitals brings, so the crystal may be unstable against one.", "The values with spin–orbit coupling rest on a further run, with no atom moved and the spins started along c. All the others leave it out. In our tests on six compounds, our DFT code and VASP differed by 0.01 eV per atom on average in the coupling's effect on the formation energy.", "The hull is built from a list of measured and predicted phases of these elements, in the same method. Most of those were relaxed by a learned potential and then loosely by DFT, which in a few left the potential's cell as it was.", "In our tests the cohesive energies of 22 transition metals missed by 0.4 eV per atom on average, and a compound carries its elements' errors in proportion.", "The states at the Fermi level are averaged over about 0.1 eV.", "A label such as Au1 counts that element's sites, in the structure's order.", "The formation energy is relative to ω-Ti (lower in r²SCAN than its usual form), fcc Au and hcp Zn.", "Our list of phases has no other structure of this formula, so none was compared.", "r²SCAN can give a metal moments that are too large, or that the real one lacks, and can choose the wrong order."], "structure": {"cell": {"a": 9.285, "b": 4.003, "c": 8.938, "beta": 94.21}, "sites": [["Ti", "4i", 0.1538, 0, 0.0593], ["Au", "4i", 0.0772, 0, 0.3673], ["Au", "4i", 0.2365, 0, 0.7497], ["Au", "4i", 0.4555, 0, 0.1479], ["Zn", "4i", 0.3632, 0, 0.4389]], "relaxed_in": "r²SCAN", "before_relaxation": {"source": "a calculated one from the Alexandria database", "space_group": "C2/m", "cell": {"a": 9.402, "b": 4.031, "c": 9.017, "beta": 94.3}, "sites": [["Ti", "4i", 0.1529, 0, 0.0598], ["Au", "4i", 0.0741, 0, 0.365], ["Au", "4i", 0.2385, 0, 0.7527], ["Au", "4i", 0.4539, 0, 0.1467], ["Zn", "4i", 0.3607, 0, 0.4406]]}}, "values": {"formation_energy_eV_per_atom": -0.308, "energy_above_hull_meV_per_atom": 78, "cohesive_energy_eV_per_atom": 3.59, "band_gap_eV": 0.0, "states_at_fermi_level_per_eV_per_atom": 0.4, "unenhanced_sommerfeld_coefficient_mJ_per_K2_per_mol_of_atoms": 0.94, "density_g_per_cm3": 14.12, "volume_Å3_per_atom": 16.57, "magnetic_order": "ferromagnetic", "kind_of_order_is_decided_in_this_method": true, "net_moment_μB_per_formula_unit": 1.32, "formation_energy_with_spin_orbit_eV_per_atom": -0.329, "band_gap_with_spin_orbit_eV": 0.0, "states_at_fermi_level_with_spin_orbit_per_eV_per_atom": 0.4, "dimensions_of_bonding": 3, "is_polar": false, "nearest_neighbours_Å": {"Au–Zn": 2.68, "Ti–Au": 2.78}, "neighbours": {"Ti": "9 Au at 2.78 to 2.93 Å and 3 Ti (2 at 2.93 and 1 at 2.97 Å) [cuboctahedron]", "Au1": "5 Zn (2 at 2.68, 1 at 2.69 and 2 at 2.92 Å), 6 Au at 2.86 to 3.02 Å and 1 Ti at 2.89 Å [cuboctahedron]", "Au2": "3 Zn (2 at 2.73 and 1 at 3.10 Å), 3 Ti (2 at 2.78 and 1 at 2.93 Å) and 6 Au at 2.87 to 3.02 Å [cuboctahedron]", "Au3": "1 Zn at 2.80 Å, 6 Au at 2.83 to 2.97 Å and 5 Ti (1 at 2.85, 2 at 2.86 and 2 at 2.87 Å) [cuboctahedron]", "Zn": "9 Au at 2.68 to 3.10 Å and 3 Zn (1 at 2.69 and 2 at 3.16 Å) [cuboctahedron]"}, "shortest_distances_of_other_pairs_Å": {"Ti–Zn": 3.78}, "lowest_mixture_of_other_formulas": [{"formula": "TiAu2", "space_group": "Cmcm", "share_of_atoms": 0.6, "formation_energy_eV_per_atom": -0.489, "structure_is_from": "our own calculations"}, {"formula": "AuZn", "space_group": "P2_13", "share_of_atoms": 0.4, "formation_energy_eV_per_atom": -0.232, "structure_is_by_analogy": true}], "energy_above_that_mixture_meV_per_atom": 78}, "notes_on_the_results": {"notes": ["The AuZn in the mixture lies 10 meV per atom below a measured form, which is in space group Pm-3m (COD 1510322)."]}, "run_times": {"relaxation_and_ground_state": ["The learned potential PET-MAD, first guess at the structure, which DFT may not use (10 atoms): 15 s on 4 vCPUs (AMD EPYC).", "Our DFT code, r²SCAN single point, 2 runs (10 atoms): 9 s (72 k-points, spin-polarised) and 24 s (192 k-points, light settings) on 4 vCPUs.", "Our DFT code, r²SCAN single point, 14 runs (spin-polarised): from 14 s (20 atoms, 96 k-points, light settings) to 2.0 min (40 atoms, 48 k-points, light settings) on 16 vCPUs, summing to 9.0 min.", "Our DFT code, r²SCAN relaxation, 2 runs (spin-polarised): 21 s (10 atoms, 240 k-points, 6 steps) and 2.0 min (20 atoms, 288 k-points, 4 steps) on 16 vCPUs.", "Our DFT code, r²SCAN single point with band energies (10 atoms, 576 k-points, bands at 368 k-points, spin-polarised): 63 s on 16 vCPUs (Intel Xeon).", "Our DFT code, r²SCAN single point with density of states (10 atoms, 144 k-points, 1,152-point k-mesh for the density of states, spin-polarised): 16 s on 16 vCPUs (AMD EPYC).", "Our DFT code, r²SCAN+SOC single point with density of states (10 atoms, 144 k-points, 1,152-point k-mesh for the density of states): 59 s on 16 vCPUs (AMD EPYC).", "Together these used 3.7 vCPU-hours."]}}